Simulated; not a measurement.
{"formula": "CoVTe2", "space_group": "Cmce", "property": "magnetic ground state among collinear orders", "method": {"name": "r²SCAN+rVV10", "program": "dft", "known_error": "On metals of V to Ni other than oxides and halides in our tests, it told rightly whether a magnet has a net moment or is an antiferromagnet in 82 of 96, made strong magnets' net moments 14% too large on average, and gave moments to 13 of 22 that have no magnetic order. Its competing phases and elements may have used any of our builds. Put on one zero, their energies agreed within 0.13 meV per atom in nine of ten, but about one magnetic run in fifty ended in another state."}, "notes": ["The moments are spins alone, and a site's is that within a sphere whose radius is about 0.4 of its atom's shortest bond.", "A label such as Te1 counts that element's sites, in the structure's order.", "The values with spin–orbit coupling rest on a further run, with no atom moved and the spins started along c. All the others leave it out.", "Plain r²SCAN's moments in the antiferromagnetic metals that we tested were about right where the measured ones are large, but 1 to 2 μB too high where those are about 2 μB or less. Plain r²SCAN also gives moments, small or large, to many metals that have no magnetic order.", "r²SCAN puts the magnetic metals Cr, Fe and Co too low in energy beside many of their compounds, so this crystal's energy above the hull may be too high."], "caution": "Some of these results are doubtful; see the notes after them.", "structure": {"cell": {"a": 7.808, "b": 14.573, "c": 6.272}, "sites": [["Co", "8f", 0, 0.0568, 0.1395], ["V", "8d", 0.2926, 0, 0], ["Te", "8e", 0.25, 0.1556, 0.25], ["Te", "8f", 0, 0.1068, 0.7388]], "relaxed_in": "r²SCAN+rVV10", "starting_structure": "a guess, made by putting other elements into another crystal's structure, and relaxing or resizing it with learned potentials"}, "values": {"magnetic_order": "antiferromagnetic", "kind_of_order_is_decided_in_this_method": true, "net_moment_μB_per_formula_unit": 0.0, "site_moments_μB": {"Co": [1.54, -1.54], "V": [1.69, -1.69], "Te1": [0.1, -0.1], "Te2": [0.11, -0.11]}, "with_spin_orbit": {"sizes_of_spin_moments_μB": {"Co": 1.54, "V": 1.7}}, "without_it_on_the_same_k_points": {"sizes_of_spin_moments_μB": {"Co": 1.54, "V": 1.69}}, "list_of_orders": [{"order": "the ground state's order (spins opposed in none of the Co–Co pairs at 2.41 Å, all of the Co–V pairs at 2.58 Å, all at 2.90 Å and all of the Co–Co pairs at 6.45 Å)", "energy_meV_per_magnetic_atom": -97}, {"order": "Co opposed to V (spins opposed in none of the Co–Co pairs at 2.41 Å, all of the Co–V pairs at 2.58 Å, all at 2.90 Å and none of the Co–Co pairs at 6.45 Å)", "energy_meV_per_magnetic_atom": -93}, {"order": "spins opposed in none of the Co–Co pairs at 2.41 Å, all of the Co–V pairs at 2.58 Å, none at 2.90 Å and all of the Co–Co pairs at 6.45 Å (1.2 μB on Co)", "energy_meV_per_magnetic_atom": -59}, {"order": "spins opposed in all of the Co–Co pairs at 2.41 Å, half of the Co–V pairs at 2.58 Å, half at 2.90 Å and none of the Co–Co pairs at 6.45 Å (0.9 μB on Co)", "energy_meV_per_magnetic_atom": -38}, {"order": "parallel spins (1.1 μB on Co and 1.0 μB on V)", "energy_meV_per_magnetic_atom": 0}]}, "ground_state": {"method": "r²SCAN+rVV10", "program": "dft", "energy_above_hull_meV_per_atom": 115}, "notes_on_the_results": {"notes": ["By their coarse meshes of k-points, the list's energies can be several meV off.", "Another structure of this formula, one built by analogy with a form of CoTaTe₂, in space group P2_1/c, lies 14 meV per atom below the crystal.", "Spins are parallel out to 2.41 Å, and opposed in all of the Co–V pairs at 2.58 Å and in all at 2.90 Å.", "This is the lowest state found from 59 collinear starts. The list's distances and energies, per Co or V atom, are from rougher runs with fewer k-points, on one structure close to the final one. With the two compared states relaxed and with the full k-points, this state lies 62 meV per Co or V atom below parallel spins. The list leaves out further states, from −19.2 up."]}}